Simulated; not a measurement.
{"reaction": "Mo(CO)5(thf) → Mo(CO)4(thf) + CO", "what": "Loss of CO from pentacarbonyl(tetrahydrofuran)molybdenum as a neutral molecule, in the gas", "ligands": {"CO": "carbonyl", "thf": "tetrahydrofuran"}, "about": "Each species is calculated as one uncharged molecule in vacuum, in its lowest form found, whatever its form in a real solid, liquid or vapour. Molecules are chosen to fill series, and some have never been made.", "series": ["Loss of CO from M(CO)5(thf) as a neutral molecule, in the gas", "Loss of CO from Mo(CO)5Z (Z neutral) as a neutral molecule, in the gas"], "method": {"program": "The DFT code, in Gaussian basis sets, with all electrons and scalar relativity (X2C).", "structures": "Shapes, conformers and spins were searched with the learned potential OrbMol-v2. The lowest few of each spin were then relaxed in PBE0-D3(BJ), which also gave the harmonic vibrations. That used x2c-TZVPPall on C and H, and the energies' basis on other atoms.", "energies": "Single points on those structures, each with a search for lower electronic states, in x2c-TZVPPall (quadruple zeta from K on) with added diffuse functions, and with no counterpoise correction. Open shells are unrestricted, and so is a singlet where that lowers it. Each species has the spin that is lowest in ωB97M-V, which is the main method. ωB97M(2) is a double hybrid. Its second-order term can fail badly for a partly filled d shell, above all in the first row.", "CCSD(T)": "On restricted Hartree–Fock orbitals, in x2c-TZVPPall, plus MP2's change on going to x2c-QZVPPall with added diffuse functions. Hf to Hg instead have cc-pwCVTZ-PP and cc-pwCVQZ-PP, with core potentials. The valence is correlated, with any shells just under it, and the rest is frozen. It isn't extrapolated to a complete basis.", "thermal_terms": "An ideal gas at 1 bar, of rigid rotors with PBE0-D3(BJ)'s unscaled harmonic vibrations. The entropy of modes under about 100 cm⁻¹ is damped by Grimme's formula. Only one conformer counts, so entropies and free energies of floppy molecules are rough. All the methods share these terms, and the spin–orbit shift.", "charges_and_bond_orders": "Intrinsic charges and spin populations come from the DFT code's own form of intrinsic atomic orbitals, and bond orders are Wiberg–Mayer indices in similar orbitals.", "spin_orbit_coupling": "Its shift is that of self-consistent two-component PBE0, in a triple-zeta basis with spin–orbit core potentials on heavy atoms. A light degenerate radical has its first-order lowering instead, and a free F, Cl or Br atom has its hydride's shift plus that lowering (an atom's from the DFT code's built-in PBE atom)."}, "check_against_measurements": "On 25 measured binding enthalpies of neutral ligands (mostly CO on transition metals, and amines and ethers on group 13), ωB97M-V is off by a mean of 13 kJ/mol (12%), and misses the marks that were set beforehand. Its changes between like molecules are 52% off, and 23 of the 27 clear ones have the right sign. The other methods' mean errors are PBE0-D3(BJ) 14% (a miss), r²SCAN-D4 17% (a miss), ωB97M(2) 27% (a miss), CCSD(T) 9.9% on 18. CCSD(T)'s leaves out 2 cases with a free Cu atom or opposed spins, withheld by a rule made after this check showed that such values can be far off.", "check_of_the_search": "Of 139 random reactions that were searched again, with 2.5 times the effort and other random starts, 0 of 263 species and 2 of 32 saddles came out over 4 kJ/mol lower. The largest fall in a barrier was 41 kJ/mol (13%). The reaction enthalpies moved by a mean of 0.1 kJ/mol (0.04%). That leaves out 1 whose repeat hadn't ended.", "products_less_reactants": {"enthalpy_at_298_K_kJ_per_mol": {"ωB97M-V": 133.0, "PBE0-D3(BJ)": 150.4, "r²SCAN-D4": 153.5, "ωB97M(2)": 142.0, "CCSD(T)": 133.7}, "agreement": "The 5 values agree on its sign. They span 21 kJ/mol, or 15% of ωB97M-V's.", "its_parts_kJ_per_mol": {"ωB97M-V electronic energy": 138.5, "spin–orbit shift": -0.1, "PBE0-D3(BJ) zero-point energy": -6.9, "heating to 298 K": 1.4}, "PBE0-D3(BJ)_entropy_at_298_K_J_per_mol_K": 154, "ωB97M-V_Gibbs_energy_at_1_bar_kJ_per_mol": {"298 K": 87, "500 K": 54, "700 K": 21}, "D3(BJ)_dispersion's_part_of_PBE0's_value_kJ_per_mol": 11.9}, "the_broken_bond_in_PBE0-D3(BJ)": {"ligand": "CO", "distances_Å": {"Mo–C": 2.041}, "bond_order": 0.83, "relaxed_force_constant_N_per_m": 198, "ligand's_intrinsic_charge_e": -0.08, "ligand's_Bader_charge_e": -0.27, "electronic_energy_to_part_the_unrelaxed_fragments_kJ_per_mol": 189, "their_relaxation_afterwards_kJ_per_mol": {"the rest": -32, "the ligand": -2}}, "ceilings_on_the_rate": {"method": "A rough ceiling, as no path was searched: the equilibrium constant, times the rate at which the two products would rejoin if every collision of hard spheres 5 Å across did so, and at most kT/h. A barrier to rejoining, a change of spin or the need to line up makes the real rate lower, perhaps by powers of ten. It's the forward rate alone, in the high-pressure limit, so a small molecule at a reactor's pressure can be far slower, and a surface far faster. The rates aren't checked against measurements, and an error of 10 kJ/mol changes one 8-fold at 300 °C. The methods share their entropies, whose error can be tenfold too, and isn't in the spread.", "200 °C": {"log10_of_the_rate_per_s": {"ωB97M-V": 3.4, "PBE0-D3(BJ)": 1.5, "r²SCAN-D4": 1.2, "ωB97M(2)": 2.4, "CCSD(T)": 3.3}, "spread_across_methods_in_powers_of_ten": 2.3, "in_ωB97M-V": {"set_by": "the products' parting", "ΔH_kJ_per_mol": 132, "log10_of_the_prefactor_of_exp(−ΔH/RT)_per_s": 17.9}}, "300 °C": {"log10_of_the_rate_per_s": {"ωB97M-V": 6.0, "PBE0-D3(BJ)": 4.4, "r²SCAN-D4": 4.1, "ωB97M(2)": 5.2, "CCSD(T)": 5.9}, "spread_across_methods_in_powers_of_ten": 1.9, "in_ωB97M-V": {"set_by": "the products' parting", "ΔH_kJ_per_mol": 131, "log10_of_the_prefactor_of_exp(−ΔH/RT)_per_s": 17.9}}, "400 °C": {"log10_of_the_rate_per_s": {"ωB97M-V": 7.8, "PBE0-D3(BJ)": 6.5, "r²SCAN-D4": 6.2, "ωB97M(2)": 7.1, "CCSD(T)": 7.8}, "spread_across_methods_in_powers_of_ten": 1.6, "in_ωB97M-V": {"set_by": "the products' parting", "ΔH_kJ_per_mol": 130, "log10_of_the_prefactor_of_exp(−ΔH/RT)_per_s": 17.9}}}, "species": [{"species": "Mo(CO)5(thf)", "name": "pentacarbonyl(tetrahydrofuran)molybdenum", "formula": "C9H8MoO6", "spin": "singlet", "spins_tried": ["singlet", "triplet", "quintet"], "starts_relaxed": {"by the learned potential": 34, "by DFT, until clearly higher": 5}, "in_PBE0-D3(BJ)": {"bonds_to_the_centre": [{"ligand": "CO", "count": 1, "distances_Å": {"Mo–C": 1.953}, "bond_order": 1.11, "relaxed_force_constant_N_per_m": 310, "ligand's_intrinsic_charge_e": -0.1}, {"ligand": "CO", "count": 4, "distances_Å": {"Mo–C": 2.04}, "bond_order": 0.83, "relaxed_force_constant_N_per_m": 198, "ligand's_intrinsic_charge_e": -0.08}, {"ligand": "thf", "count": 1, "distances_Å": {"Mo–O": 2.285}, "bond_order": 0.2, "relaxed_force_constant_N_per_m": 96, "ligand's_intrinsic_charge_e": 0.14}], "angles_degrees": {"C–Mo–C": [88, 90, 175, 176], "C–Mo–O": [92, 93, 180]}, "centre's_charge_e": {"intrinsic": 0.27, "Bader": 1.36}, "dipole_moment_D": 7.26, "highest_filled_level_eV": -6.13, "orbital_gap_eV": 4.28, "zero_point_energy_kJ_per_mol": 421.4, "entropy_at_298_K_J_per_mol_K": 577, "strongest_harmonic_infrared_bands_[cm⁻¹,km/mol]": [[382, 84], [627, 111], [937, 112], [2033, 1034], [2053, 4445]], "atoms_Å": "Mo 0.000 0.000 0.000; C -1.488 -0.464 -1.177; O -2.364 -0.736 -1.868; C -0.468 1.959 -0.326; O -0.789 3.029 -0.558; C -1.317 -0.057 1.559; O -2.109 -0.108 2.379; C 0.336 -2.001 0.220; O 0.460 -3.133 0.293; C 1.198 0.021 -1.653; O 1.803 0.015 -2.619; C 3.111 1.744 2.848; C 3.760 0.396 2.554; C 3.057 -0.022 1.280; O 1.742 0.540 1.377; C 1.673 1.502 2.438; H 3.557 2.525 2.229; H 3.198 2.046 3.891; H 3.547 -0.313 3.356; H 4.840 0.457 2.429; H 2.954 -1.101 1.164; H 3.542 0.385 0.388; H 1.166 2.390 2.058; H 1.076 1.076 3.250"}}, {"species": "Mo(CO)4(thf)", "name": "tetracarbonyl(tetrahydrofuran)molybdenum", "formula": "C8H8MoO5", "spin": "singlet", "spins_tried": ["singlet", "triplet", "quintet"], "starts_relaxed": {"by the learned potential": 38, "by DFT, until clearly higher": 8}, "in_PBE0-D3(BJ)": {"bonds_to_the_centre": [{"ligand": "CO", "count": 1, "distances_Å": {"Mo–C": 1.937}, "bond_order": 1.17, "relaxed_force_constant_N_per_m": 313, "ligand's_intrinsic_charge_e": -0.11}, {"ligand": "CO", "count": 2, "distances_Å": {"Mo–C": 2.028}, "bond_order": 0.88, "relaxed_force_constant_N_per_m": 207, "ligand's_intrinsic_charge_e": -0.11}, {"ligand": "CO", "count": 1, "distances_Å": {"Mo–C": 1.91}, "bond_order": 1.3, "relaxed_force_constant_N_per_m": 348, "ligand's_intrinsic_charge_e": -0.11}, {"ligand": "thf", "count": 1, "distances_Å": {"Mo–O": 2.234}, "bond_order": 0.23, "relaxed_force_constant_N_per_m": 103, "ligand's_intrinsic_charge_e": 0.16}], "angles_degrees": {"C–Mo–C": [86, 169], "C–Mo–O": [95, 116, 158]}, "centre's_charge_e": {"intrinsic": 0.29, "Bader": 1.28}, "dipole_moment_D": 9.37, "highest_filled_level_eV": -5.88, "orbital_gap_eV": 3.79, "zero_point_energy_kJ_per_mol": 401.1, "entropy_at_298_K_J_per_mol_K": 534, "strongest_harmonic_infrared_bands_[cm⁻¹,km/mol]": [[399, 85], [910, 132], [1993, 1248], [2028, 3020], [2138, 179]], "atoms_Å": "Mo 0.000 0.000 0.000; C -1.052 -0.380 -1.581; O -1.689 -0.600 -2.515; C -0.333 -1.936 0.503; O -0.493 -3.060 0.642; C 0.371 1.799 -0.859; O 0.600 2.738 -1.470; C 1.486 -0.646 -1.011; O 2.393 -1.034 -1.609; C 1.064 2.025 3.904; C 1.438 0.581 4.214; C 0.596 -0.192 3.221; O 0.442 0.686 2.080; C 0.957 2.000 2.397; H 0.102 2.279 4.352; H 1.804 2.745 4.250; H 2.501 0.414 4.024; H 1.227 0.292 5.242; H 1.056 -1.115 2.873; H -0.401 -0.412 3.608; H 1.931 2.108 1.913; H 0.269 2.734 1.981"}}, {"species": "CO", "name": "carbon monoxide", "formula": "CO", "smiles": "[C-]#[O+]", "spin": "singlet"}], "run_times": ["search over shapes, conformers and spins, with the learned potential OrbMol-v2, 3 runs (2 to 24 atoms): 11 to 191 s each on 4 vCPUs (AMD EPYC, Intel Xeon).", "PBE0-D3(BJ) relaxations and vibrations, in the DFT code, 2 runs (22 to 24 atoms): 1,770 to 1,940 s each on 16 vCPUs (AMD EPYC).", "single points in four functionals, with PBE0's charges and bond orders, in the DFT code, 2 runs (22 to 24 atoms): 225 to 331 s each on 16 vCPUs (AMD EPYC).", "PBE0-D3(BJ) relaxations and vibrations, in the DFT code (2 atoms): 6 s on 4 vCPUs (AMD EPYC).", "single points in four functionals, with PBE0's charges and bond orders, in the DFT code (2 atoms): 9 s on 4 vCPUs (AMD EPYC).", "PBE0 single points without and with spin–orbit coupling, in the DFT code, 2 runs (22 to 24 atoms): 48 to 68 s each on 8 vCPUs (AMD EPYC).", "CCSD(T) in a triple-zeta basis, and MP2 in a quadruple-zeta one, in the DFT code, 2 runs (22 to 24 atoms): 51 to 84 s each on one H200.", "PBE0 single points without and with spin–orbit coupling, in the DFT code (2 atoms): 3 s on 4 vCPUs (AMD EPYC).", "CCSD(T) in a triple-zeta basis, and MP2 in a quadruple-zeta one, in the DFT code (2 atoms): 3 s on 4 vCPUs (AMD EPYC).", "PBE0-D3(BJ) single points of the two unrelaxed fragments, in the DFT code (22 atoms): 65 s on 8 vCPUs (AMD EPYC)."]}